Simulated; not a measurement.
{"series": "A film of tetragonal (P4mm) PbTiO₃ (001), 17 cation planes thick, at −3% strain, between Pt(001) electrodes", "what_changes": "the film's endings", "about": "These values are gathered from the members' own records, and the series may have further members that aren't given here. A pair of members is compared in the methods that have both. The methods disagree on it if two put it in opposite orders, each by more than any stated margin, and it's otherwise too close to tell if one is within that margin. Signs are counted likewise. A percentage is null where the mean size is within the margin. Agreement between methods doesn't show that they're right.", "quantities": [{"quantity": "the electron barrier at the top electrode, with the polarisation pointing towards it, with HSE06's band edges, in eV", "methods_and_checks": ["Each is a shorted, periodic stack at 0 K, relaxed in r²SCAN+rVV10 in VASP from one domain, with interfaces that the learned potential PET-MAD proposed. The other methods are single points on that structure. The electrodes are strained onto the film, by amounts and in cells that can differ between members. An alloy is one ordered arrangement. A stack with an electrode of pure Fe, Co or Ni has collinear spin, and any other has no spin, even if it's magnetic. A barrier is the distance from the Fermi level to the film's band edge, extrapolated to its outermost cations along the straight line of the electrostatic potential at its middle's atoms, whose slope is the field. In a polar (001) fluorite that line is fitted with a tail from each face, which falls to 31% a plane, so its field is the one that the middle would have without the faces' distortions. The values with HSE06's edges are r²SCAN+rVV10's, moved by HSE06's shift of the edge in the film's bulk, so for one bulk their changes are r²SCAN+rVV10's own. These ideal interfaces miss our marks against measured ones, which are rough, oxidised and full of defects. Our 52 barriers with HSE06's edges are a mean of 0.6 eV (28%) off, counting three that we couldn't calculate as wholly wrong, and their changes between electrodes 0.47 eV (94%), with 71% of signs right. In GaN the Fermi level always came out too near the valence band, by up to 1.2 eV. In our own tests, HSE06 in the whole stack differed from its edges alone by a mean of 0.15 eV, and by up to 0.7 (25%). An electrode twice as thick moved two stacks' barriers by up to 0.07 eV (3%), and Quantum ESPRESSO matched VASP's PBEsol barriers to a mean of 0.01 eV (under 1%). Faces of nearly the same energy can have very different barriers, and the search can miss a lower one. Between HfO₂, Hf₀.₅Zr₀.₅O₂ and ZrO₂ on one electrode, beyond the usual shift between those films, 30% of the barriers differed by over 0.25 eV (14% of their mean), and the worst by 2.5 eV, which can reverse the change on switching. So such a difference may come from the face that was found, and not from the film or electrode."], "members": [{"member": "ending in PbO", "note": "It has doubts on a band edge that may pin a lower method.", "HSE06's edges on r²SCAN+rVV10's line-up": 1.48}, {"member": "ending in TiO₂", "note": "It has doubts on the k-mesh.", "HSE06's edges on r²SCAN+rVV10's line-up": 2.17}]}, {"quantity": "the electron barrier at the top electrode, with the polarisation pointing towards it, in eV", "methods_and_checks": ["Each is a shorted, periodic stack at 0 K, relaxed in r²SCAN+rVV10 in VASP from one domain, with interfaces that the learned potential PET-MAD proposed. The other methods are single points on that structure. The electrodes are strained onto the film, by amounts and in cells that can differ between members. An alloy is one ordered arrangement. A stack with an electrode of pure Fe, Co or Ni has collinear spin, and any other has no spin, even if it's magnetic. A barrier is the distance from the Fermi level to the film's band edge, extrapolated to its outermost cations along the straight line of the electrostatic potential at its middle's atoms, whose slope is the field. In a polar (001) fluorite that line is fitted with a tail from each face, which falls to 31% a plane, so its field is the one that the middle would have without the faces' distortions. These ideal interfaces miss our marks against measured ones, which are rough, oxidised and full of defects. Our 52 barriers with HSE06's edges are a mean of 0.6 eV (28%) off, counting three that we couldn't calculate as wholly wrong, and their changes between electrodes 0.47 eV (94%), with 71% of signs right. In GaN the Fermi level always came out too near the valence band, by up to 1.2 eV. In our own tests, HSE06 in the whole stack differed from its edges alone by a mean of 0.15 eV, and by up to 0.7 (25%). An electrode twice as thick moved two stacks' barriers by up to 0.07 eV (3%), and Quantum ESPRESSO matched VASP's PBEsol barriers to a mean of 0.01 eV (under 1%). Faces of nearly the same energy can have very different barriers, and the search can miss a lower one. Between HfO₂, Hf₀.₅Zr₀.₅O₂ and ZrO₂ on one electrode, beyond the usual shift between those films, 30% of the barriers differed by over 0.25 eV (14% of their mean), and the worst by 2.5 eV, which can reverse the change on switching. So such a difference may come from the face that was found, and not from the film or electrode."], "members": [{"member": "ending in PbO", "note": "It has doubts on a band edge that may pin a lower method.", "r²SCAN+rVV10": 0.92, "PBEsol": 0.74, "LDA": 0.67, "RPBE": 0.75, "TASK": 1.05}, {"member": "ending in TiO₂", "note": "It has doubts on the k-mesh.", "r²SCAN+rVV10": 1.61, "PBEsol": 1.36, "LDA": 1.31, "RPBE": 1.4, "TASK": 1.81}], "agreement": {"margin": 0.05, "all methods": {"on_each_member's_sign": {"agree": 2, "disagree": 0}, "on_each_pair's_order": {"agree": 1, "disagree": 0}}, "PBEsol against r²SCAN+rVV10": {"on_each_member's_sign": {"agree": 2, "disagree": 0}, "on_each_pair's_order": {"agree": 1, "disagree": 0}, "mean_difference": -0.215, "mean_absolute_difference_as_percent_of_the_mean_size": 17.0, "mean_absolute_difference_in_changes_between_members_as_percent_of_their_mean_size": 10.1}, "LDA against r²SCAN+rVV10": {"on_each_member's_sign": {"agree": 2, "disagree": 0}, "on_each_pair's_order": {"agree": 1, "disagree": 0}, "mean_difference": -0.275, "mean_absolute_difference_as_percent_of_the_mean_size": 21.7, "mean_absolute_difference_in_changes_between_members_as_percent_of_their_mean_size": 7.2}, "RPBE against r²SCAN+rVV10": {"on_each_member's_sign": {"agree": 2, "disagree": 0}, "on_each_pair's_order": {"agree": 1, "disagree": 0}, "mean_difference": -0.19, "mean_absolute_difference_as_percent_of_the_mean_size": 15.0, "mean_absolute_difference_in_changes_between_members_as_percent_of_their_mean_size": 5.8}, "TASK against r²SCAN+rVV10": {"on_each_member's_sign": {"agree": 2, "disagree": 0}, "on_each_pair's_order": {"agree": 1, "disagree": 0}, "mean_difference": 0.165, "mean_absolute_difference_as_percent_of_the_mean_size": 13.0, "mean_absolute_difference_in_changes_between_members_as_percent_of_their_mean_size": 10.1}}}, {"quantity": "the electron barrier at the top electrode, with the polarisation pointing away from it, with HSE06's band edges, in eV", "methods_and_checks": ["Each is a shorted, periodic stack at 0 K, relaxed in r²SCAN+rVV10 in VASP from one domain, with interfaces that the learned potential PET-MAD proposed. The other methods are single points on that structure. The electrodes are strained onto the film, by amounts and in cells that can differ between members. An alloy is one ordered arrangement. A stack with an electrode of pure Fe, Co or Ni has collinear spin, and any other has no spin, even if it's magnetic. A barrier is the distance from the Fermi level to the film's band edge, extrapolated to its outermost cations along the straight line of the electrostatic potential at its middle's atoms, whose slope is the field. In a polar (001) fluorite that line is fitted with a tail from each face, which falls to 31% a plane, so its field is the one that the middle would have without the faces' distortions. The values with HSE06's edges are r²SCAN+rVV10's, moved by HSE06's shift of the edge in the film's bulk, so for one bulk their changes are r²SCAN+rVV10's own. These ideal interfaces miss our marks against measured ones, which are rough, oxidised and full of defects. Our 52 barriers with HSE06's edges are a mean of 0.6 eV (28%) off, counting three that we couldn't calculate as wholly wrong, and their changes between electrodes 0.47 eV (94%), with 71% of signs right. In GaN the Fermi level always came out too near the valence band, by up to 1.2 eV. In our own tests, HSE06 in the whole stack differed from its edges alone by a mean of 0.15 eV, and by up to 0.7 (25%). An electrode twice as thick moved two stacks' barriers by up to 0.07 eV (3%), and Quantum ESPRESSO matched VASP's PBEsol barriers to a mean of 0.01 eV (under 1%). Faces of nearly the same energy can have very different barriers, and the search can miss a lower one. Between HfO₂, Hf₀.₅Zr₀.₅O₂ and ZrO₂ on one electrode, beyond the usual shift between those films, 30% of the barriers differed by over 0.25 eV (14% of their mean), and the worst by 2.5 eV, which can reverse the change on switching. So such a difference may come from the face that was found, and not from the film or electrode."], "members": [{"member": "ending in PbO", "note": "It has doubts on a band edge that may pin a lower method.", "HSE06's edges on r²SCAN+rVV10's line-up": 2.27}, {"member": "ending in TiO₂", "note": "It has doubts on the k-mesh.", "HSE06's edges on r²SCAN+rVV10's line-up": 1.97}]}, {"quantity": "the electron barrier at the top electrode, with the polarisation pointing away from it, in eV", "methods_and_checks": ["Each is a shorted, periodic stack at 0 K, relaxed in r²SCAN+rVV10 in VASP from one domain, with interfaces that the learned potential PET-MAD proposed. The other methods are single points on that structure. The electrodes are strained onto the film, by amounts and in cells that can differ between members. An alloy is one ordered arrangement. A stack with an electrode of pure Fe, Co or Ni has collinear spin, and any other has no spin, even if it's magnetic. A barrier is the distance from the Fermi level to the film's band edge, extrapolated to its outermost cations along the straight line of the electrostatic potential at its middle's atoms, whose slope is the field. In a polar (001) fluorite that line is fitted with a tail from each face, which falls to 31% a plane, so its field is the one that the middle would have without the faces' distortions. These ideal interfaces miss our marks against measured ones, which are rough, oxidised and full of defects. Our 52 barriers with HSE06's edges are a mean of 0.6 eV (28%) off, counting three that we couldn't calculate as wholly wrong, and their changes between electrodes 0.47 eV (94%), with 71% of signs right. In GaN the Fermi level always came out too near the valence band, by up to 1.2 eV. In our own tests, HSE06 in the whole stack differed from its edges alone by a mean of 0.15 eV, and by up to 0.7 (25%). An electrode twice as thick moved two stacks' barriers by up to 0.07 eV (3%), and Quantum ESPRESSO matched VASP's PBEsol barriers to a mean of 0.01 eV (under 1%). Faces of nearly the same energy can have very different barriers, and the search can miss a lower one. Between HfO₂, Hf₀.₅Zr₀.₅O₂ and ZrO₂ on one electrode, beyond the usual shift between those films, 30% of the barriers differed by over 0.25 eV (14% of their mean), and the worst by 2.5 eV, which can reverse the change on switching. So such a difference may come from the face that was found, and not from the film or electrode."], "members": [{"member": "ending in PbO", "note": "It has doubts on a band edge that may pin a lower method.", "r²SCAN+rVV10": 1.71, "PBEsol": 1.46, "LDA": 1.41, "RPBE": 1.51, "TASK": 2.05}, {"member": "ending in TiO₂", "note": "It has doubts on the k-mesh.", "r²SCAN+rVV10": 1.41, "PBEsol": 1.13, "LDA": 1.07, "RPBE": 1.19, "TASK": 1.69}], "agreement": {"margin": 0.05, "all methods": {"on_each_member's_sign": {"agree": 2, "disagree": 0}, "on_each_pair's_order": {"agree": 1, "disagree": 0}}, "PBEsol against r²SCAN+rVV10": {"on_each_member's_sign": {"agree": 2, "disagree": 0}, "on_each_pair's_order": {"agree": 1, "disagree": 0}, "mean_difference": -0.265, "mean_absolute_difference_as_percent_of_the_mean_size": 17.0, "mean_absolute_difference_in_changes_between_members_as_percent_of_their_mean_size": 10.0}, "LDA against r²SCAN+rVV10": {"on_each_member's_sign": {"agree": 2, "disagree": 0}, "on_each_pair's_order": {"agree": 1, "disagree": 0}, "mean_difference": -0.32, "mean_absolute_difference_as_percent_of_the_mean_size": 20.5, "mean_absolute_difference_in_changes_between_members_as_percent_of_their_mean_size": 13.3}, "RPBE against r²SCAN+rVV10": {"on_each_member's_sign": {"agree": 2, "disagree": 0}, "on_each_pair's_order": {"agree": 1, "disagree": 0}, "mean_difference": -0.21, "mean_absolute_difference_as_percent_of_the_mean_size": 13.5, "mean_absolute_difference_in_changes_between_members_as_percent_of_their_mean_size": 6.7}, "TASK against r²SCAN+rVV10": {"on_each_member's_sign": {"agree": 2, "disagree": 0}, "on_each_pair's_order": {"agree": 1, "disagree": 0}, "mean_difference": 0.31, "mean_absolute_difference_as_percent_of_the_mean_size": 19.9, "mean_absolute_difference_in_changes_between_members_as_percent_of_their_mean_size": 20.0}}}, {"quantity": "the upward polarisation in the film's middle, as a share of the bulk's at the same strain, after relaxing from the upward state", "methods_and_checks": ["Each is a shorted, periodic stack at 0 K, relaxed in r²SCAN+rVV10 in VASP from one domain, with interfaces that the learned potential PET-MAD proposed. The other methods are single points on that structure. The electrodes are strained onto the film, by amounts and in cells that can differ between members. An alloy is one ordered arrangement. A stack with an electrode of pure Fe, Co or Ni has collinear spin, and any other has no spin, even if it's magnetic. The barriers' changes on switching also miss our mark. Eight are a mean of 0.7 eV (130%) from measured ones, which is worse than guessing no change. SrRuO₃'s screening length on BaTiO₃ is 2.1 and 3.4 times two measured ones. An electrode twice as thick moved two stacks' changes by 0.05 eV (14 and 10%). Faces of nearly the same energy can have very different barriers, and the search can miss a lower one. Between HfO₂, Hf₀.₅Zr₀.₅O₂ and ZrO₂ on one electrode, beyond the usual shift between those films, 30% of the barriers differed by over 0.25 eV (14% of their mean), and the worst by 2.5 eV, which can reverse the change on switching. So such a difference may come from the face that was found, and not from the film or electrode."], "members": [{"member": "ending in PbO", "note": "It has doubts on a band edge that may pin a lower method.", "r²SCAN+rVV10": 0.96}, {"member": "ending in TiO₂", "note": "It has doubts on the k-mesh.", "r²SCAN+rVV10": 1.02}]}, {"quantity": "the top electrode's electron barrier with the polarisation pointing away from it, less that with it pointing towards it, in eV", "methods_and_checks": ["Each is a shorted, periodic stack at 0 K, relaxed in r²SCAN+rVV10 in VASP from one domain, with interfaces that the learned potential PET-MAD proposed. The other methods are single points on that structure. The electrodes are strained onto the film, by amounts and in cells that can differ between members. An alloy is one ordered arrangement. A stack with an electrode of pure Fe, Co or Ni has collinear spin, and any other has no spin, even if it's magnetic. A barrier is the distance from the Fermi level to the film's band edge, extrapolated to its outermost cations along the straight line of the electrostatic potential at its middle's atoms, whose slope is the field. In a polar (001) fluorite that line is fitted with a tail from each face, which falls to 31% a plane, so its field is the one that the middle would have without the faces' distortions. A cubic electrode on a perovskite starts from one registry in both polarities, and otherwise each polarity has its own lowest interfaces. A change in their bonding can outweigh the imperfect screening, and reverse the sign. The barriers' changes on switching also miss our mark. Eight are a mean of 0.7 eV (130%) from measured ones, which is worse than guessing no change. SrRuO₃'s screening length on BaTiO₃ is 2.1 and 3.4 times two measured ones. An electrode twice as thick moved two stacks' changes by 0.05 eV (14 and 10%). Faces of nearly the same energy can have very different barriers, and the search can miss a lower one. Between HfO₂, Hf₀.₅Zr₀.₅O₂ and ZrO₂ on one electrode, beyond the usual shift between those films, 30% of the barriers differed by over 0.25 eV (14% of their mean), and the worst by 2.5 eV, which can reverse the change on switching. So such a difference may come from the face that was found, and not from the film or electrode."], "members": [{"member": "ending in PbO", "note": "It has doubts on a band edge that may pin a lower method.", "r²SCAN+rVV10": 0.79, "PBEsol": 0.72, "LDA": 0.74, "RPBE": 0.76, "TASK": 1.0}, {"member": "ending in TiO₂", "note": "It has doubts on the k-mesh.", "r²SCAN+rVV10": -0.2, "PBEsol": -0.24, "LDA": -0.24, "RPBE": -0.21, "TASK": -0.12}], "agreement": {"margin": 0.05, "all methods": {"on_each_member's_sign": {"agree": 2, "disagree": 0}, "on_each_pair's_order": {"agree": 1, "disagree": 0}}, "PBEsol against r²SCAN+rVV10": {"on_each_member's_sign": {"agree": 2, "disagree": 0}, "on_each_pair's_order": {"agree": 1, "disagree": 0}, "mean_difference": -0.055, "mean_absolute_difference_as_percent_of_the_mean_size": 11.1, "mean_absolute_difference_in_changes_between_members_as_percent_of_their_mean_size": 3.0}, "LDA against r²SCAN+rVV10": {"on_each_member's_sign": {"agree": 2, "disagree": 0}, "on_each_pair's_order": {"agree": 1, "disagree": 0}, "mean_difference": -0.045, "mean_absolute_difference_as_percent_of_the_mean_size": 9.1, "mean_absolute_difference_in_changes_between_members_as_percent_of_their_mean_size": 1.0}, "RPBE against r²SCAN+rVV10": {"on_each_member's_sign": {"agree": 2, "disagree": 0}, "on_each_pair's_order": {"agree": 1, "disagree": 0}, "mean_difference": -0.02, "mean_absolute_difference_as_percent_of_the_mean_size": 4.0, "mean_absolute_difference_in_changes_between_members_as_percent_of_their_mean_size": 2.0}, "TASK against r²SCAN+rVV10": {"on_each_member's_sign": {"agree": 2, "disagree": 0}, "on_each_pair's_order": {"agree": 1, "disagree": 0}, "mean_difference": 0.145, "mean_absolute_difference_as_percent_of_the_mean_size": 29.3, "mean_absolute_difference_in_changes_between_members_as_percent_of_their_mean_size": 13.1}}}, {"quantity": "the top electrode's effective screening length, in Å", "methods_and_checks": ["Each is a shorted, periodic stack at 0 K, relaxed in r²SCAN+rVV10 in VASP from one domain, with interfaces that the learned potential PET-MAD proposed. The other methods are single points on that structure. The electrodes are strained onto the film, by amounts and in cells that can differ between members. An alloy is one ordered arrangement. A stack with an electrode of pure Fe, Co or Ni has collinear spin, and any other has no spin, even if it's magnetic. A barrier is the distance from the Fermi level to the film's band edge, extrapolated to its outermost cations along the straight line of the electrostatic potential at its middle's atoms, whose slope is the field. In a polar (001) fluorite that line is fitted with a tail from each face, which falls to 31% a plane, so its field is the one that the middle would have without the faces' distortions. The effective screening length is ε₀ times the barrier's change on switching, over the displacement field's. A cubic electrode on a perovskite starts from one registry in both polarities, and otherwise each polarity has its own lowest interfaces. A change in their bonding can outweigh the imperfect screening, and reverse the sign. The barriers' changes on switching also miss our mark. Eight are a mean of 0.7 eV (130%) from measured ones, which is worse than guessing no change. SrRuO₃'s screening length on BaTiO₃ is 2.1 and 3.4 times two measured ones. An electrode twice as thick moved two stacks' changes by 0.05 eV (14 and 10%). Faces of nearly the same energy can have very different barriers, and the search can miss a lower one. Between HfO₂, Hf₀.₅Zr₀.₅O₂ and ZrO₂ on one electrode, beyond the usual shift between those films, 30% of the barriers differed by over 0.25 eV (14% of their mean), and the worst by 2.5 eV, which can reverse the change on switching. So such a difference may come from the face that was found, and not from the film or electrode."], "members": [{"member": "ending in PbO", "note": "It has doubts on a band edge that may pin a lower method.", "r²SCAN+rVV10": 0.031}, {"member": "ending in TiO₂", "note": "It has doubts on the k-mesh.", "r²SCAN+rVV10": -0.007}]}, {"quantity": "the field along the polarisation, in MV/cm", "methods_and_checks": ["Each is a shorted, periodic stack at 0 K, relaxed in r²SCAN+rVV10 in VASP from one domain, with interfaces that the learned potential PET-MAD proposed. The other methods are single points on that structure. The electrodes are strained onto the film, by amounts and in cells that can differ between members. An alloy is one ordered arrangement. A stack with an electrode of pure Fe, Co or Ni has collinear spin, and any other has no spin, even if it's magnetic. A barrier is the distance from the Fermi level to the film's band edge, extrapolated to its outermost cations along the straight line of the electrostatic potential at its middle's atoms, whose slope is the field. In a polar (001) fluorite that line is fitted with a tail from each face, which falls to 31% a plane, so its field is the one that the middle would have without the faces' distortions. A cubic electrode on a perovskite starts from one registry in both polarities, and otherwise each polarity has its own lowest interfaces. A change in their bonding can outweigh the imperfect screening, and reverse the sign. The barriers' changes on switching also miss our mark. Eight are a mean of 0.7 eV (130%) from measured ones, which is worse than guessing no change. SrRuO₃'s screening length on BaTiO₃ is 2.1 and 3.4 times two measured ones. An electrode twice as thick moved two stacks' changes by 0.05 eV (14 and 10%). Faces of nearly the same energy can have very different barriers, and the search can miss a lower one. Between HfO₂, Hf₀.₅Zr₀.₅O₂ and ZrO₂ on one electrode, beyond the usual shift between those films, 30% of the barriers differed by over 0.25 eV (14% of their mean), and the worst by 2.5 eV, which can reverse the change on switching. So such a difference may come from the face that was found, and not from the film or electrode."], "members": [{"member": "ending in PbO", "note": "It has doubts on a band edge that may pin a lower method.", "r²SCAN+rVV10": -2.18, "PBEsol": -1.98, "LDA": -2.04, "RPBE": -2.11, "TASK": -2.75}, {"member": "ending in TiO₂", "note": "It has doubts on the k-mesh.", "r²SCAN+rVV10": 0.54, "PBEsol": 0.64, "LDA": 0.65, "RPBE": 0.57, "TASK": 0.32}], "agreement": {"margin": 0.3, "all methods": {"on_each_member's_sign": {"agree": 2, "disagree": 0}, "on_each_pair's_order": {"agree": 1, "disagree": 0}}, "PBEsol against r²SCAN+rVV10": {"on_each_member's_sign": {"agree": 2, "disagree": 0}, "on_each_pair's_order": {"agree": 1, "disagree": 0}, "mean_difference": 0.15, "mean_absolute_difference_as_percent_of_the_mean_size": 11.0, "mean_absolute_difference_in_changes_between_members_as_percent_of_their_mean_size": 3.7}, "LDA against r²SCAN+rVV10": {"on_each_member's_sign": {"agree": 2, "disagree": 0}, "on_each_pair's_order": {"agree": 1, "disagree": 0}, "mean_difference": 0.125, "mean_absolute_difference_as_percent_of_the_mean_size": 9.2, "mean_absolute_difference_in_changes_between_members_as_percent_of_their_mean_size": 1.1}, "RPBE against r²SCAN+rVV10": {"on_each_member's_sign": {"agree": 2, "disagree": 0}, "on_each_pair's_order": {"agree": 1, "disagree": 0}, "mean_difference": 0.05, "mean_absolute_difference_as_percent_of_the_mean_size": 3.7, "mean_absolute_difference_in_changes_between_members_as_percent_of_their_mean_size": 1.5}, "TASK against r²SCAN+rVV10": {"on_each_member's_sign": {"agree": 2, "disagree": 0}, "on_each_pair's_order": {"agree": 1, "disagree": 0}, "mean_difference": -0.395, "mean_absolute_difference_as_percent_of_the_mean_size": 29.0, "mean_absolute_difference_in_changes_between_members_as_percent_of_their_mean_size": 12.9}}}]}